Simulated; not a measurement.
{"material": "amorphous SiO₂/largely crystalline HfO₂ with an oxide layer of 50% Ga and 50% Li", "family": "dipole layers between amorphous silica and largely crystalline hafnia", "design": {"dopant": "Li", "codopant": "Ga", "share": 50}, "added_cations_1e14_per_cm2": {"Ga": 3.63, "Li": 3.63}, "method": "Learned potentials made this structure. NEP89 quenched the two films, and PET-MAD relaxed them, and then, with every mass set to 25 u, melted the middle of the stack at 5000 K, held it at 3200 K for 4.5 ps, cooled it to 1400 K in 9 ps and then to 100 K, and relaxed it. r²SCAN at 500 eV (PAW, Γ point, dipole correction) then relaxed it for up to 12 steps, towards 0.12 eV/Å. Atoms tagged 0 stayed where the potentials put them, and those tagged 2 moved as one body. The undoped stacks' and crystalline oxides' values were calculated beforehand in the DFT code, with the same PAW files. A threshold shift is the vacuum step of a blank, which is the same stack with a layer of HfO₂, less this stack's.", "check_against_measurements": "This method missed its check: for six elements, differences between mean shifts were 0.32 V off, where 0.25 was allowed and predicting no change gives 0.44. That supports a large change's direction, and not its size. The other quantities are unchecked. No measured shift was compared for Ga. No measured shift was compared for Li.", "limits": "There is no silicon channel, gate metal or fixed charge, and the layer was put at the interface by hand. The potentials have no explicit long-range electrostatics. PET-MAD's energies favour large dipoles more than r²SCAN's do, so it probably exaggerates differences between layers. The slab's free faces can set its gap. The melt's height is fixed by an assumed volume for each oxide, which the added thickness mostly repeats.", "note": "This is one small glass. Its step scatters from glass to glass by 0.6 to 1.2 V, depending on the layer, so only the mean of many is a prediction. A state's shares are as the DFT code divides it among the atoms, and another division would give other shares.", "zero_of_the_shifts": "The blank only adds HfO₂ to HfO₂, which should shift nothing, yet its vacuum step lies 0.26 ± 0.05 V from that of the stack with no layer, for an unknown cause. So the zero of these shifts is unsure by about that much, and those from the blank were mostly more negative than the measured ones.", "threshold_shift_of_all_cells_V": {"mean": -0.603, "standard_error": 0.082, "cells": 127, "mean_from_the_stack_with_no_layer": -0.336}, "r2SCAN": {"vacuum_step_hafnia_less_silica_eV": -1.583, "slab_gap_eV": 4.233, "highest_filled_state_shares": {"O": 0.94, "Si": 0.02, "Hf": 0.02, "Li": 0.0, "Ga": 0.01}, "lowest_empty_state_shares": {"O": 0.4, "Si": 0.0, "Hf": 0.6, "Li": 0.0, "Ga": 0.0}, "threshold_shift_V": 0.567, "largest_force_left_eV_per_angstrom": 0.095, "dopants": {"Ga": {"effective_coordination_number": 3.96, "oxygen_bond_angstrom": 1.834, "share_of_its_oxygens_on_Si": 0.64, "share_of_its_oxygens_on_Hf": 0.43}, "Li": {"effective_coordination_number": 3.89, "oxygen_bond_angstrom": 2.035, "share_of_its_oxygens_on_Si": 0.73, "share_of_its_oxygens_on_Hf": 0.47}}, "Si_O_Si_bridges": 40, "oxygens_on_one_Si": 16, "O_O_bonds": 0}, "structure_from_the_learned_potentials": {"cell_angstrom": [10.5, 10.5, 28.0], "elements": "O Si O O O Si Si Si Si O O Si O O O O Si O O O O O O Si O Si O O O O O Si O O O O Si O O Si O O Si O Si Si O O O Si Si Si Si O Si Si O Si O O O Si Si O O O O O O O O O O Hf O O O Hf Hf Hf O O O Hf O O O O Hf Hf Hf Hf O Hf Hf O O O O O Hf Hf O O O Hf Hf Hf O O O O O O O Hf O O O O O O O Hf O O Hf Hf Hf O O Hf O O O O Hf O O O O O O Hf Li O Ga O Li O Ga Li O O Ga O Ga O Li O", "tags": "1001110111111100000110001101011101111010101110000101000111010000011100012222111221212111111121221122212122212222111211122112121221112211221122121111111111111111", "positions_angstrom": [[6.752, 0.229, 11.248], [4.524, 10.298, 5.864], [1.972, 4.996, 6.41], [3.192, 0.039, 9.795], [2.745, 6.377, 10.285], [1.089, 3.887, 13.982], [3.104, 3.962, 6.98], [9.639, 9.099, 13.176], [6.094, 9.249, 11.078], [1.044, 9.168, 10.059], [8.042, 6.253, 13.184], [1.98, 10.248, 10.831], [0.423, 2.709, 13.032], [7.382, 2.482, 9.943], [4.598, 0.019, 7.502], [3.506, 0.895, 5.201], [0.924, 6.164, 6.875], [7.426, 4.479, 6.257], [9.435, 8.549, 8.574], [0.019, 7.829, 13.716], [10.402, 0.033, 13.372], [1.912, 10.171, 6.806], [0.801, 6.593, 8.444], [9.848, 1.529, 6.208], [1.072, 1.082, 11.2], [4.603, 6.77, 14.143], [3.828, 8.836, 5.64], [8.937, 1.659, 11.895], [4.62, 3.964, 6.313], [10.396, 5.026, 14.123], [3.964, 3.984, 11.083], [10.121, 8.404, 10.163], [3.237, 8.404, 8.159], [3.931, 2.367, 13.702], [5.231, 6.202, 12.72], [2.521, 9.738, 12.264], [6.758, 3.155, 15.466], [7.57, 10.186, 7.457], [9.466, 8.944, 11.543], [2.565, 8.672, 6.684], [6.32, 3.951, 14.151], [9.697, 3.078, 6.615], [7.923, 1.193, 10.729], [8.324, 2.692, 15.318], [3.754, 9.322, 13.238], [2.15, 1.126, 6.084], [9.974, 0.565, 7.522], [9.91, 5.659, 6.491], [6.497, 2.114, 6.844], [3.091, 4.771, 10.029], [7.138, 0.727, 6.274], [10.438, 1.323, 12.404], [8.919, 4.444, 6.963], [8.658, 4.427, 8.582], [4.135, 9.626, 8.787], [7.341, 4.047, 9.493], [5.398, 9.161, 9.614], [1.164, 6.074, 9.919], [6.092, 4.233, 8.459], [7.064, 7.984, 11.067], [2.488, 2.455, 6.98], [8.942, 10.105, 8.34], [6.124, 3.7, 6.916], [1.508, 7.546, 6.201], [8.492, 1.073, 5.429], [7.219, 4.926, 10.801], [8.839, 0.296, 9.759], [10.447, 6.833, 10.692], [3.309, 4.565, 8.446], [6.03, 0.002, 5.328], [0.724, 1.404, 5.351], [1.385, 4.45, 10.165], [3.531, 2.697, 20.981], [5.281, 3.814, 21.262], [0.034, 5.224, 20.78], [5.274, 5.184, 22.731], [0.81, 6.569, 16.662], [6.874, 0.185, 18.735], [7.145, 5.199, 18.634], [7.034, 1.231, 22.372], [7.032, 10.474, 20.79], [8.518, 1.307, 18.493], [1.78, 10.434, 22.744], [3.457, 5.246, 18.663], [7.028, 7.948, 20.973], [7.022, 9.443, 17.08], [1.786, 9.338, 19.125], [10.49, 9.036, 17.312], [1.927, 7.997, 17.584], [3.488, 0.271, 18.569], [0.146, 5.405, 18.648], [4.286, 4.167, 13.2], [3.519, 5.224, 20.781], [9.031, 2.787, 17.202], [8.785, 3.812, 21.265], [8.778, 5.187, 22.732], [0.058, 1.471, 17.048], [5.253, 1.312, 18.699], [8.786, 10.435, 22.742], [5.282, 10.435, 22.745], [5.279, 9.065, 21.272], [1.808, 2.777, 17.243], [3.528, 10.473, 20.788], [4.102, 10.202, 14.506], [0.034, 2.697, 20.983], [3.525, 6.476, 22.366], [1.782, 3.815, 21.269], [0.031, 0.154, 18.604], [0.033, 10.475, 20.784], [0.027, 7.949, 20.976], [5.285, 2.377, 22.792], [1.774, 7.628, 22.796], [8.796, 4.001, 19.074], [5.252, 9.214, 19.052], [7.047, 3.978, 16.966], [3.533, 1.228, 22.372], [4.036, 5.436, 14.78], [8.964, 6.527, 18.679], [3.816, 6.857, 17.497], [1.784, 2.377, 22.799], [5.279, 7.625, 22.794], [1.765, 6.603, 19.012], [5.324, 4.428, 19.133], [7.026, 6.478, 22.361], [3.21, 1.344, 16.768], [7.024, 5.223, 20.776], [5.254, 8.256, 17.15], [8.779, 9.065, 21.268], [0.033, 1.226, 22.372], [2.24, 4.459, 13.016], [3.478, 3.922, 17.275], [8.594, 8.123, 17.547], [7.035, 2.698, 20.978], [8.775, 7.627, 22.793], [6.643, 6.957, 17.837], [1.732, 4.041, 19.123], [1.777, 9.065, 21.269], [3.527, 7.948, 20.982], [1.78, 1.329, 18.861], [3.469, 9.299, 17.108], [1.778, 5.185, 22.743], [8.783, 2.378, 22.799], [8.717, 9.364, 19.182], [0.027, 6.479, 22.366], [8.277, 4.359, 13.722], [5.038, 9.126, 12.276], [7.559, 7.528, 14.415], [0.027, 4.086, 17.164], [9.905, 6.336, 12.537], [1.603, 3.195, 15.304], [10.394, 6.598, 15.101], [5.058, 2.875, 17.598], [5.761, 1.98, 15.933], [8.19, 9.14, 13.881], [4.164, 1.369, 15.172], [5.778, 7.536, 15.078], [6.834, 6.361, 11.794], [8.702, 7.055, 15.799], [1.916, 3.066, 11.621], [3.428, 7.846, 13.87]]}, "structure_after_r2SCAN": {"cell_angstrom": [10.5, 10.5, 28.0], "elements": "O Si O O O Si Si Si Si O O Si O O O O Si O O O O O O Si O Si O O O O O Si O O O O Si O O Si O O Si O Si Si O O O Si Si Si Si O Si Si O Si O O O Si Si O O O O O O O O O O Hf O O O Hf Hf Hf O O O Hf O O O O Hf Hf Hf Hf O Hf Hf O O O O O Hf Hf O O O Hf Hf Hf O O O O O O O Hf O O O O O O O Hf O O Hf Hf Hf O O Hf O O O O Hf O O O O O O Hf Li O Ga O Li O Ga Li O O Ga O Ga O Li O", "tags": "1001110111111100000110001101011101111010101110000101000111010000011100012222111221212111111121221122212122212222111211122112121221112211221122121111111111111111", "positions_angstrom": [[6.684, 0.23, 11.225], [4.524, 10.298, 5.864], [1.972, 4.996, 6.41], [3.176, 0.044, 9.778], [2.729, 6.381, 10.289], [0.99, 3.88, 13.916], [3.104, 3.962, 6.98], [9.578, 9.101, 13.156], [6.063, 9.233, 11.079], [1.043, 9.138, 10.044], [7.948, 6.237, 13.164], [1.953, 10.248, 10.801], [0.335, 2.716, 12.949], [7.358, 2.473, 9.92], [4.598, 0.019, 7.502], [3.506, 0.895, 5.201], [0.924, 6.164, 6.875], [7.426, 4.479, 6.257], [9.435, 8.549, 8.574], [-0.069, 7.817, 13.695], [10.358, 0.028, 13.371], [1.912, 10.171, 6.806], [0.801, 6.593, 8.444], [9.848, 1.529, 6.208], [0.998, 1.055, 11.158], [4.512, 6.743, 14.065], [3.828, 8.836, 5.64], [8.866, 1.616, 11.894], [4.62, 3.964, 6.313], [10.29, 5.011, 14.069], [3.95, 3.981, 11.058], [10.109, 8.401, 10.155], [3.237, 8.404, 8.159], [3.806, 2.321, 13.628], [5.134, 6.19, 12.641], [2.491, 9.763, 12.241], [6.629, 3.151, 15.396], [7.57, 10.186, 7.457], [9.444, 8.961, 11.519], [2.565, 8.672, 6.684], [6.21, 3.91, 14.053], [9.697, 3.078, 6.615], [7.868, 1.179, 10.711], [8.186, 2.668, 15.254], [3.705, 9.303, 13.212], [2.15, 1.126, 6.084], [9.974, 0.565, 7.522], [9.91, 5.659, 6.491], [6.497, 2.114, 6.844], [3.076, 4.778, 10.015], [7.138, 0.727, 6.274], [10.376, 1.297, 12.375], [8.919, 4.444, 6.963], [8.658, 4.427, 8.582], [4.135, 9.626, 8.787], [7.34, 4.039, 9.482], [5.38, 9.128, 9.613], [1.15, 6.086, 9.92], [6.092, 4.233, 8.459], [7.045, 7.976, 11.079], [2.488, 2.455, 6.98], [8.942, 10.105, 8.34], [6.124, 3.7, 6.916], [1.508, 7.546, 6.201], [8.492, 1.073, 5.429], [7.23, 4.914, 10.795], [8.803, 0.289, 9.754], [10.428, 6.833, 10.691], [3.309, 4.565, 8.446], [6.03, 0.002, 5.328], [0.724, 1.404, 5.351], [1.369, 4.459, 10.14], [3.362, 2.702, 20.903], [5.112, 3.819, 21.184], [-0.134, 5.229, 20.702], [5.106, 5.19, 22.653], [0.667, 6.542, 16.626], [6.708, 0.179, 18.656], [6.986, 5.2, 18.556], [6.865, 1.236, 22.294], [6.863, 10.479, 20.712], [8.352, 1.299, 18.425], [1.611, 10.439, 22.666], [3.302, 5.231, 18.584], [6.86, 7.953, 20.895], [6.862, 9.434, 17.002], [1.624, 9.335, 19.057], [10.324, 9.02, 17.261], [1.776, 7.979, 17.541], [3.33, 0.263, 18.5], [-0.008, 5.4, 18.569], [4.198, 4.12, 13.151], [3.351, 5.23, 20.702], [8.877, 2.78, 17.141], [8.616, 3.817, 21.187], [8.609, 5.192, 22.654], [-0.103, 1.46, 16.983], [5.093, 1.307, 18.632], [8.618, 10.44, 22.664], [5.113, 10.44, 22.667], [5.11, 9.07, 21.194], [1.653, 2.762, 17.171], [3.359, 10.478, 20.71], [4.062, 10.167, 14.492], [-0.135, 2.702, 20.905], [3.356, 6.481, 22.288], [1.613, 3.82, 21.191], [-0.134, 0.144, 18.525], [-0.136, 10.48, 20.706], [-0.141, 7.954, 20.898], [5.116, 2.382, 22.714], [1.605, 7.633, 22.717], [8.63, 3.994, 18.993], [5.1, 9.211, 18.978], [6.914, 4.016, 16.865], [3.364, 1.233, 22.294], [3.959, 5.409, 14.717], [8.8, 6.51, 18.602], [3.672, 6.854, 17.456], [1.615, 2.382, 22.721], [5.11, 7.63, 22.716], [1.605, 6.6, 18.968], [5.162, 4.412, 19.05], [6.858, 6.483, 22.283], [3.066, 1.33, 16.701], [6.855, 5.228, 20.698], [5.099, 8.25, 17.064], [8.611, 9.07, 21.19], [-0.135, 1.231, 22.294], [2.152, 4.455, 12.963], [3.309, 3.924, 17.191], [8.42, 8.112, 17.488], [6.867, 2.704, 20.9], [8.606, 7.632, 22.715], [6.482, 6.962, 17.788], [1.569, 4.033, 19.042], [1.608, 9.07, 21.191], [3.358, 7.953, 20.904], [1.62, 1.318, 18.79], [3.313, 9.285, 17.049], [1.609, 5.19, 22.664], [8.614, 2.383, 22.721], [8.545, 9.358, 19.108], [-0.142, 6.484, 22.288], [8.181, 4.336, 13.658], [5.001, 9.098, 12.271], [7.455, 7.545, 14.349], [-0.129, 4.074, 17.084], [9.815, 6.331, 12.504], [1.473, 3.154, 15.229], [10.26, 6.572, 15.062], [4.896, 2.881, 17.536], [5.616, 2.007, 15.898], [8.111, 9.148, 13.82], [4.042, 1.354, 15.119], [5.676, 7.517, 15.007], [6.76, 6.339, 11.76], [8.576, 7.055, 15.748], [1.733, 3.113, 11.527], [3.339, 7.827, 13.817]]}, "run_times": ["melt and quench of 2 cells with the learned potential PET-MAD, 64 runs (160 atoms): 3,092 to 6,317 s each on 4 vCPUs (AMD EPYC, Intel Xeon).", "r²SCAN relaxation, 128 runs (160 atoms): 94 to 675 s each on 16 vCPUs (AMD EPYC, Intel Xeon).", "HSE06 single point, 4 runs (160 atoms): 408 to 799 s each on 16 vCPUs (AMD EPYC, Intel Xeon)."]}